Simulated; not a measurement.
{"formula": "MnCo4Zn", "space_group": "C2/m", "property": "magnetocrystalline anisotropy and orbital moments", "method": {"name": "r²SCAN with spin–orbit coupling, in the projected form, by second variation, summed by tetrahedra, without the spins' canting", "program": "dft", "known_error": "On 20 ferromagnetic metals in our tests, given their measured structures and orders, it had the measured easy direction for 16 and the anisotropy constant within a factor of two for 10, but another order can reverse its sign. r²SCAN has no unique form for spins that can tilt. On 60 random magnets with small cells, in the DFT code but with smearing, older PAW data and coarser k-meshes, the spin–orbit part in its multicollinear form, which we trust less, differed from the projected form's by a median of 21%, and had the other sign for 6."}, "notes": ["These values belong to the calculated collinear order, which may well not be the real one, and another order would have others.", "Spin–orbit coupling is added to the collinear state by second variation. In r²SCAN the spin moments within atomic spheres are Mn 3.44, Co1 1.96, Co2 1.92, Zn −0.08 μB. The magnetic atoms are taken to be those of Mn, Co1 and Co2.", "The anisotropy field is 2K/M, the magnetic hardness is √(K/μ₀M²), and the bound on the energy product is for a coercivity as large as that field.", "The anisotropy is for 0 K, and includes the dipolar energy. We haven't tested the orbital moments against measurements.", "An element's sites are numbered as they come in the structure.", "The remaining notes are on the crystal's structure and ground state.", "r²SCAN puts the magnetic metals Cr, Fe and Co too low in energy beside many of their compounds, so one that has been made can seem unstable, most of all where that element is among its competing phases.", "r²SCAN can give a metal moments that are too large, or that the real one lacks, and can choose the wrong order."], "caution": "The crystal's structure or ground state is in some doubt; see the notes after the results.", "structure": {"cell": {"a": 9.174, "b": 2.856, "c": 5.641, "beta": 107.81}, "sites": [["Mn", "2a", 0, 0, 0], ["Co", "4i", 0.3216, 0, 0.1606], ["Co", "4i", 0.3228, 0, 0.6618], ["Zn", "2c", 0, 0, 0.5]], "relaxed_in": "r²SCAN", "starting_structure": "a calculated one from the Alexandria database"}, "values": {"anisotropy_constant_MJ_per_m3": 0.2, "anisotropy_energy_meV_per_magnetic_atom": 0.018, "easy_axis": "b", "hard_axis": "[1 0 0.23]", "direction_is_clear_of_the_k_point_error": true, "anisotropy_field_T": 0.29, "magnetic_hardness_parameter": 0.29, "bound_on_the_energy_product_kJ_per_m3": 339, "spin_magnetisation_T": 1.76, "orbital_moments_μB": {"spins along b": {"Mn": 0.017, "Co1": 0.075, "Co2": 0.077}, "spins along [0.11 0 1]": {"Mn": 0.018, "Co1": 0.078, "Co2": 0.075}}}, "ground_state": {"method": "r²SCAN", "program": "dft", "energy_above_hull_meV_per_atom": 38, "magnetic_order": "ferromagnetic"}, "notes_on_the_results": {"notes": ["The easiest direction is b. Spins along [0.11 0 1] cost 0.0178 meV per magnetic atom more, and along [1 0 0.23], the hardest, 0.0885. The barrier between the first two is K = 0.203 MJ/m³, to within about 0.020 from the k-points and how they are summed.", "In meV per magnetic atom, the energy along [0.11 0 1] less that along b is made of +0.0007 from spin–orbit coupling in second variation with smearing, +0.0005 from removing the smearing and +0.0166 from the dipolar fields between the atoms (without a sample's shape). Half the change in each element's spin–orbit energy is Mn +0.0023, Co −0.0014, Zn +0.0000. That splits what two elements cause together equally between them, and would add up to the first part if second order were exact. The shares leave out what removing the smearing adds, so they are at best a rough guide to which element causes the anisotropy.", "Orbital moments are means over a site's atoms, projected on orthogonalised (Löwdin) atomic orbitals, in second variation, and positive where parallel to the atom's spin.", "The dipolar part is summed over the spin density of the run without spin–orbit coupling. It leaves out each atom's field on itself, taking an atom to be all the points that lie nearest to it. With touching spheres as the atoms, it would be +0.0165 meV per magnetic atom, in place of +0.0166.", "In its projected form, r²SCAN sees the spin density only along the direction that is being tested, so a tilt of the spins away from that direction has no exchange field. Symmetry lets the spins cant when they lie along some of these directions. The projected form leaves out the energy of that canting, which can exceed the whole anisotropy, and reverse its sign.", "The finest k-mesh has 5,120 points. The directions' energies are summed on it by tetrahedra, which have no smearing but converge more slowly with the k-mesh. The density, the spin and orbital moments and the elements' shares have a Gaussian smearing of 0.1 eV. The PAW data and the cutoff, of 561 eV, are the defaults of the DFT code.", "The remaining notes are on the crystal's structure and ground state.", "The crystal's relaxation moved far from the starting structure."]}, "run_times": {"this_property": ["r²SCAN single point (6 atoms, 640 k-points, spin-polarised): 39 s on 4 vCPUs (Intel Xeon).", "NumPy and SciPy, dipolar sum over the spin density: 4 s on 4 vCPUs (Intel Xeon).", "r²SCAN single point with force-theorem magnetic anisotropy, continued from the converged state (6 atoms, 640 k-points, 5,120-point k-mesh for the non-self-consistent bands, spin-polarised): 5.5 min on 4 vCPUs (Intel Xeon).", "Together these used 25 vCPU-minutes."]}}